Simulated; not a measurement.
{"formula": "CeMgNi4", "space_group": "F-43m", "property": "Raman spectrum", "method": {"name": "harmonic modes at Γ, from force constants by perturbation theory in r²SCAN", "program": "The DFT code, with our own scripts for the modes and their symmetries", "known_error": "In our tests on 8 metals, half of 23 measured Raman lines were met within 2.1%, but three were 13 to 15% off."}, "notes": ["The lines' areas aren't calculated.", "The k-points can move a metal's low modes far: in our tests a denser mesh raised one by half in one metal, and made a large imaginary one real in another.", "The remaining notes are on the crystal's structure and ground state.", "r²SCAN leaves the 4f electron of trivalent Ce at the Fermi level, which can make an insulator a metal. A partly filled 4f shell has several states in r²SCAN, and a calculation can end in one that is up to 0.1 eV per atom above the lowest."], "caution": "Some of these results are doubtful; see the notes after them.", "structure": {"cell": {"a": 6.962}, "sites": [["Ce", "4a", 0, 0, 0], ["Mg", "4c", 0.25, 0.25, 0.25], ["Ni", "16e", 0.6236, 0.6236, 0.6236]], "relaxed_in": "r²SCAN", "starting_structure": "a calculated one from the Materials Project"}, "values": {"lines_allowed_by_symmetry": 5, "strongest_line_cm-1": null, "strongest_line_percent_of_area": null, "strongest_line_efficiency_1e-9_per_cm_per_sr": null, "total_efficiency_1e-9_per_cm_per_sr": null, "lines": [{"frequency_cm-1": 123, "symmetry": "T2", "kinetic_energy_and_motion": "Ce 53%, Ni 42%"}, {"frequency_cm-1": 191, "symmetry": "E", "kinetic_energy_and_motion": "Ni 100%"}, {"frequency_cm-1": 234, "symmetry": "T2", "kinetic_energy_and_motion": "Ni 92%"}, {"frequency_cm-1": 253, "symmetry": "T2", "kinetic_energy_and_motion": "Mg 84%"}, {"frequency_cm-1": 308, "symmetry": "A1", "kinetic_energy_and_motion": "Ni 100%"}], "optical_modes_by_where_symmetry_allows_them": {"Raman": "A1 + E", "Raman and infrared": "3T2", "neither Raman nor infrared": "T1"}}, "ground_state": {"method": "r²SCAN", "program": "dft", "energy_above_hull_meV_per_atom": 0, "magnetic_order": "none"}, "notes_on_the_results": {"notes": ["In r²SCAN the crystal has no gap, so any laser would be in resonance.", "A separate calculation of its harmonic spectrum, by frozen waves, found no imaginary mode at its own wavevectors."]}, "run_times": {"this_property": ["r²SCAN DFPT Γ-point phonons with their ground state (6 atoms, 1,024 k-points): 5.5 min on 16 vCPUs (Intel Xeon)."]}}